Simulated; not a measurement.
{"formula": "SrCaBiSbO6", "space_group": "P222", "property": "refractive index and optical absorption", "method": {"name": "r²SCAN by independent particles, moved to HSE06's gap, without excitons, local fields, phonons or spin–orbit coupling", "program": "dft", "known_error": "In our tests on 54 crystals with direct gaps over 1.2 eV, it missed the refractive index measured below the gap by 3% on average, while Abbe numbers were about a quarter too high, and absorption near the edge was often only half the measured."}, "notes": ["If p, d or f levels of Bi and Sb form a band edge, spin–orbit coupling mixes them, which can brighten a weak or forbidden transition, though not one that parity forbids, and can shrink the spread between polarisations.", "The onsets share the error of HSE06's gap. In our tests on 56 compounds of Tl, Pb or Bi, HSE06 without spin–orbit coupling missed the measured gap by 0.5 eV on average, and was usually too wide.", "Coordinates of k are in the reciprocal axes of the conventional cell.", "The remaining notes are on the crystal's structure and ground state.", "With spin–orbit coupling a gap in r²SCAN is usually too narrow, so it needn't be nearer the real one than the gap without."], "caution": "Some of these results are doubtful; see the notes after them.", "values": {"refractive_index_at_long_wavelengths": 2.09, "electronic_permittivity": 4.35, "refractive_index_at_589_nm": 2.16, "refractive_index_at_589_nm_by_polarisation": {"along a": 2.16, "along b": 2.16, "along c": 2.15}, "birefringence_at_long_wavelengths": 0.008, "birefringence_at_589_nm": 0.008, "abbe_number": 20, "onset_of_direct_absorption_at_1_per_μm_eV": 3.87, "onset_above_band_gap_eV": 0.67, "onset_of_direct_absorption_at_10_per_μm_eV": 4.11, "direct_absorption_at_589_nm_per_μm": 0, "efficiency_of_an_ideal_solar_cell_0.5_μm_thick_by_direct_absorption_percent": 0.1}, "structure": {"cell": {"a": 8.337, "b": 8.335, "c": 8.292}, "sites": [["Sr", "1a", 0, 0, 0], ["Sr", "1b", 0.5, 0, 0], ["Sr", "1d", 0, 0, 0.5], ["Sr", "1h", 0.5, 0.5, 0.5], ["Ca", "1c", 0, 0.5, 0], ["Ca", "1e", 0.5, 0.5, 0], ["Ca", "1f", 0.5, 0, 0.5], ["Ca", "1g", 0, 0.5, 0.5], ["Bi", "4u", 0.2501, 0.2544, 0.7489], ["Sb", "4u", 0.2487, 0.2557, 0.2508], ["O", "4u", 0.0174, 0.2273, 0.3042], ["O", "4u", 0.2224, 0.4846, 0.3172], ["O", "4u", 0.3098, 0.2023, 0.4783], ["O", "4u", 0.1927, 0.3051, 0.022], ["O", "4u", 0.2662, 0.0251, 0.1939], ["O", "4u", 0.4777, 0.2971, 0.1966]], "relaxed_in": "r²SCAN", "starting_structure": "a calculated one from the Materials Project"}, "ground_state": {"method": "r²SCAN", "program": "dft", "energy_above_hull_meV_per_atom": 69, "magnetic_order": "none"}, "notes_on_the_results": {"notes": ["Every transition is moved up by 0.70 eV, which makes the least direct gap 3.81 eV, as in HSE06. The band gap in HSE06 is 3.21 eV, and without phonons nothing is absorbed between the two.", "The transition across r²SCAN's least direct gap, at the zone-boundary point k = (0.5, 0.5, 0.5), is weak: its Kane energy 2|p|²/m is 0.27 eV, as a mean over polarisations (0.80 along a, 0.00 along b and 0.00 along c). The first transition at that point whose mean Kane energy is 1 eV or more lies 0.14 eV higher.", "Some polarisation reaches 1 per μm at 3.85 eV, and at 3.99 eV all of them do, a spread of 0.14 eV. By axis, it is first reached at 3.86 eV along a, 3.85 eV along b and 3.99 eV along c.", "Up to 11 eV, the mean ε₂, smoothed by 0.1 eV, has peaks of 3.8 at 4.4 eV, 5.4 at 5.9 eV, 4.7 at 7.6 eV and 4.2 at 9.0 eV.", "Spin–orbit coupling, which is left out, narrows the least direct gap by 0.50 eV, and may move the onsets by as much. A solar cell's efficiency could be far from this one.", "The remaining notes are on the crystal's structure and ground state.", "The crystal's relaxation moved far from the starting structure.", "Learned potentials relaxed some other structures of this formula and put them higher, and DFT didn't calculate them, so one may still be lower.", "The ground state's band edges weren't searched for again with spin–orbit coupling, so its gap with that may be too wide.", "Without spin–orbit coupling, a wide gap in r²SCAN of an oxide of Bi is typically within about 10% of the measured edge of absorption."]}, "run_times": {"this_property": ["HSE06 single point with band energies (40 atoms, 3×3×3 k-mesh, bands at 7 k-points): 2.6 min on 32 vCPUs (Intel Xeon).", "r²SCAN single point with independent-particle optics (40 atoms, 36 k-points, 18-point k-mesh for the optics, 334 bands, k·p interpolation between the k-points): 1.8 min on 16 vCPUs (Intel Xeon).", "r²SCAN single point with independent-particle optics (40 atoms, 36 k-points, 1 k-point for the optics, 103 empty bands): 43 s on 16 vCPUs (Intel Xeon).", "Together these used 2.1 vCPU-hours."]}}